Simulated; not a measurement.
{"material": "amorphous Al₂Mg₂O₅ on InSb", "family": "amorphous insulators on silicon, germanium and other cubic channels", "design": {"channel": "InSb", "host": "Mg", "guest": "Al", "share": 0.5, "nitrogen": 0}, "what": "one periodic stack of amorphous Al₂Mg₂O₅ and InSb(001), with two interfaces", "formula": "Al50In48Mg50O137Sb40", "method": "A stack is periodic, with two abrupt interfaces on InSb(001), and has no native oxide, interlayer, hydrogen or fixed charge. Both of the channel's faces end in In. The insulator has just enough extra anions to take the electrons of the faces' cut bonds. The insulator was melted and quenched between the faces by the learned potential PET-MAD, with every mass set to 25 u, under restraints that keep the channel whole, its back bonds free of anions, the anions apart and the film unpolarised. Then r²SCAN relaxed it for up to about eight steps at one k-point, with the channel's inner planes held, and lined up the two sides by the potentials at their atoms. The insulator's edges are medians over 6 cells of the glass alone, which PET-MAD quenched and r²SCAN relaxed. They are from PBE0 with 1/ε∞ of exact exchange, in one snapshot of PET-MAD's zero-point and 300 K vibrations. The channel's edges are HSE06's at r²SCAN's lattice, with the valence edge raised as spin–orbit coupling raises r²SCAN's. The code is our DFT code, but for the channel's lattice and spin–orbit shift and the glass's ε∞, which are VASP's.", "check_against_measurements": {"summary": "This method failed its check, against internal photoemission from one group on 12 channels and photoemission from seven groups on silicon. Between channels, a change in the insulator's conduction edge over the channel's valence edge was 0.68 eV off (root mean square), where 0.5 was allowed and predicting no change gives 0.70. A change of insulator was 0.69 eV off for electrons, against 0.64, and 0.87 for holes, against 0.92. Without silica, both were about twice as far off as predicting no change. Against internal photoemission, the conduction edges of insulators other than silica lay 0.5 eV too low on silicon, on average, and 0.5 eV too high on germanium. Barriers for holes were 0.7 eV too high on average, and Al₂O₃'s and HfO₂'s on silicon 0.9 to 2.3 eV too high. Nine of the alloy channels weren't compared, SiGe among them. The channel's gap, which the barrier for electrons subtracts, is unchecked, as are the density, the permittivity and the bonds.", "properties": {}}, "caveats": ["The potential feels no long-range field, and it sets where the ions near the interface end up, and so the interface's dipole. Melting eight pairs again in r²SCAN moved their mean barriers by up to 0.7 eV, and the standard errors leave that out.", "A stack has a gap if r²SCAN gives it over 0.3 eV at its one k-point. The others are averaged in, and the mean is unsound if they are the majority.", "By our own rule, a cell is partly crystallised if its cations' strongest Bragg peak is over half a perfect crystal's. Glassy ones have 0.15 to 0.4 of it, and some lie between.", "The hybrid's gaps of these glasses can miss those of real films by about 2 eV either way. Silica's is 9.9 eV against a measured 8.9 (Afanas'ev and Stesmans, 2000)."], "caution": "Some of these results are doubtful; see the notes after them.", "against_photoemission": "This very pair wasn't compared. In the check's Al₂O₃ on InSb, the insulator's conduction edge over the channel's valence edge is 0.12 eV above one group's measured value, and the barrier for holes is 0.94 eV above what follows from that group's gap of the insulator. This design may miss by another amount.", "this_stack": {"electron_barrier_ev": 2.93, "hole_barrier_ev": 3.647, "r2scan_gap_at_one_k_point_ev": 1.045}, "mean_of_all_stacks": {"electron_barrier_ev": 3.139, "hole_barrier_ev": 3.437, "percent_with_a_gap": 90.0}, "partly_crystallised": false, "strongest_bragg_peak_of_the_cations": 0.116, "mean_atom_of_the_channel_faces": {"bonds_to_insulator_anions": 2.25, "bonds_to_insulator_cations": 0.625, "bonds_along_the_face": 0.0, "share_with_under_four_bonds": 0.062}, "largest_force_left_ev_angstrom": 0.082, "quench_ps": 14.4, "structure_from_learned_potential": {"lattice_angstrom": [[13.113, 0.0, 0.0], [0.0, 13.113, 0.0], [0.0, 0.0, 35.179]], "sites_fractional": [["In", 0.9745, 0.9684, 0.4794], ["In", 0.2462, 0.2846, 0.4638], ["In", 0.0197, 0.5516, 0.4757], ["In", 0.2402, 0.7333, 0.446], ["In", 0.5015, 0.0318, 0.4535], ["In", 0.7394, 0.2164, 0.4464], ["In", 0.4956, 0.4651, 0.471], ["In", 0.737, 0.8081, 0.4785], ["Sb", 0.1062, 0.3985, 0.422], ["Sb", 0.3567, 0.1455, 0.4157], ["Sb", 0.1134, 0.8891, 0.4205], ["Sb", 0.3874, 0.6052, 0.4159], ["Sb", 0.6305, 0.3831, 0.4154], ["Sb", 0.8964, 0.1044, 0.4176], ["Sb", 0.6194, 0.8817, 0.4177], ["Sb", 0.864, 0.6479, 0.4295], ["In", 0.0031, 0.2537, 0.3735], ["In", 0.2466, 0.0018, 0.3723], ["In", 0.9946, 0.7489, 0.3753], ["In", 0.2466, 0.4966, 0.3719], ["In", 0.5009, 0.2547, 0.3717], ["In", 0.7528, 0.0001, 0.3716], ["In", 0.4972, 0.746, 0.3721], ["In", 0.764, 0.5161, 0.3745], ["Sb", 0.125, 0.125, 0.3262], ["Sb", 0.375, 0.375, 0.3262], ["Sb", 0.125, 0.625, 0.3262], ["Sb", 0.375, 0.875, 0.3262], ["Sb", 0.625, 0.125, 0.3262], ["Sb", 0.875, 0.375, 0.3262], ["Sb", 0.625, 0.625, 0.3262], ["Sb", 0.875, 0.875, 0.3262], ["In", 0.0, 0.0, 0.2796], ["In", 0.25, 0.25, 0.2796], ["In", 0.0, 0.5, 0.2796], ["In", 0.25, 0.75, 0.2796], ["In", 0.5, 0.0, 0.2796], ["In", 0.75, 0.25, 0.2796], ["In", 0.5, 0.5, 0.2796], ["In", 0.75, 0.75, 0.2796], ["Sb", 0.125, 0.375, 0.233], ["Sb", 0.375, 0.125, 0.233], ["Sb", 0.125, 0.875, 0.233], ["Sb", 0.375, 0.625, 0.233], ["Sb", 0.625, 0.375, 0.233], ["Sb", 0.875, 0.125, 0.233], ["Sb", 0.625, 0.875, 0.233], ["Sb", 0.875, 0.625, 0.233], ["In", 0.0, 0.25, 0.1864], ["In", 0.25, 0.0, 0.1864], ["In", 0.0, 0.75, 0.1864], ["In", 0.25, 0.5, 0.1864], ["In", 0.5, 0.25, 0.1864], ["In", 0.75, 0.0, 0.1864], ["In", 0.5, 0.75, 0.1864], ["In", 0.75, 0.5, 0.1864], ["Sb", 0.125, 0.125, 0.1398], ["Sb", 0.375, 0.375, 0.1398], ["Sb", 0.125, 0.625, 0.1398], ["Sb", 0.375, 0.875, 0.1398], ["Sb", 0.625, 0.125, 0.1398], ["Sb", 0.875, 0.375, 0.1398], ["Sb", 0.625, 0.625, 0.1398], ["Sb", 0.875, 0.875, 0.1398], ["In", 0.0057, 0.9965, 0.0916], ["In", 0.2566, 0.244, 0.0953], ["In", 0.9964, 0.5073, 0.0941], ["In", 0.2416, 0.7562, 0.09], ["In", 0.4829, 0.0187, 0.0964], ["In", 0.7537, 0.2476, 0.0948], ["In", 0.4969, 0.5093, 0.0932], ["In", 0.7425, 0.7565, 0.0948], ["Sb", 0.1325, 0.3793, 0.0543], ["Sb", 0.3461, 0.1054, 0.0459], ["Sb", 0.1128, 0.8761, 0.0354], ["Sb", 0.3896, 0.6501, 0.0453], ["Sb", 0.63, 0.3758, 0.0505], ["Sb", 0.8983, 0.1438, 0.047], ["Sb", 0.6413, 0.9178, 0.0577], ["Sb", 0.8746, 0.643, 0.0475], ["In", 0.0623, 0.2275, 0.0044], ["In", 0.2232, 0.9712, 0.9724], ["In", 0.9355, 0.7984, 0.995], ["In", 0.2843, 0.4825, 0.0156], ["In", 0.4813, 0.2487, 0.0192], ["In", 0.7804, 0.0182, 0.0031], ["In", 0.4956, 0.8295, 0.0131], ["In", 0.8001, 0.4647, 0.0169], ["Al", 0.2076, 0.7641, 0.6186], ["Mg", 0.4349, 0.2987, 0.5326], ["O", 0.4206, 0.806, 0.91], ["O", 0.9157, 0.7348, 0.7936], ["O", 0.7586, 0.0614, 0.9439], ["O", 0.9345, 0.2706, 0.6978], ["O", 0.6413, 0.7911, 0.6926], ["Mg", 0.2825, 0.4356, 0.7775], ["O", 0.7731, 0.2142, 0.8987], ["Al", 0.5982, 0.888, 0.6615], ["Mg", 0.8498, 0.6013, 0.7812], ["Al", 0.4149, 0.1376, 0.8189], ["O", 0.8513, 0.4624, 0.6941], ["O", 0.1605, 0.4257, 0.7453], ["O", 0.9646, 0.0767, 0.5241], ["O", 0.5987, 0.9539, 0.8857], ["O", 0.011, 0.4845, 0.529], ["O", 0.1753, 0.1278, 0.9864], ["O", 0.5483, 0.1914, 0.5506], ["O", 0.8983, 0.8972, 0.6522], ["O", 0.6146, 0.7589, 0.5184], ["Al", 0.7007, 0.7066, 0.5505], ["O", 0.3906, 0.0234, 0.5887], ["Mg", 0.044, 0.7276, 0.7557], ["O", 0.8672, 0.5488, 0.6017], ["Al", 0.8513, 0.1065, 0.9048], ["Mg", 0.9623, 0.9987, 0.6155], ["O", 0.2205, 0.5499, 0.5432], ["Mg", 0.1043, 0.763, 0.9212], ["O", 0.7918, 0.6473, 0.7306], ["Al", 0.6199, 0.2329, 0.5115], ["Al", 0.7067, 0.278, 0.7895], ["Mg", 0.6221, 0.2395, 0.6763], ["Al", 0.8759, 0.7675, 0.8995], ["O", 0.969, 0.0569, 0.7288], ["Mg", 0.8227, 0.0337, 0.5406], ["O", 0.0871, 0.9967, 0.8536], ["O", 0.5368, 0.5779, 0.7914], ["Al", 0.3611, 0.5791, 0.66], ["Al", 0.0049, 0.7161, 0.8307], ["Al", 0.8847, 0.5919, 0.7019], ["O", 0.8152, 0.7419, 0.527], ["O", 0.0354, 0.5956, 0.8475], ["O", 0.7568, 0.8271, 0.895], ["O", 0.3472, 0.2495, 0.6229], ["O", 0.7946, 0.2963, 0.8289], ["Al", 0.5149, 0.4457, 0.8018], ["O", 0.5851, 0.9731, 0.7003], ["O", 0.4614, 0.4563, 0.8486], ["O", 0.3801, 0.2481, 0.8462], ["Al", 0.668, 0.684, 0.7205], ["O", 0.0894, 0.4853, 0.6806], ["Mg", 0.8976, 0.1247, 0.7744], ["Al", 0.5533, 0.4666, 0.8908], ["O", 0.9248, 0.4061, 0.9933], ["Al", 0.6165, 0.6841, 0.8039], ["O", 0.3124, 0.7811, 0.7692], ["O", 0.1444, 0.1835, 0.7408], ["Mg", 0.2576, 0.2804, 0.5767], ["O", 0.6076, 0.5692, 0.714], ["Mg", 0.4836, 0.0567, 0.7376], ["O", 0.8632, 0.0093, 0.8722], ["O", 0.2218, 0.853, 0.927], ["O", 0.678, 0.5793, 0.5636], ["O", 0.2615, 0.4638, 0.9555], ["Al", 0.5752, 0.4573, 0.6458], ["Mg", 0.1625, 0.894, 0.8221], ["Mg", 0.9942, 0.7928, 0.6725], ["Al", 0.1176, 0.4841, 0.5613], ["O", 0.7666, 0.1386, 0.5788], ["Al", 0.455, 0.9037, 0.9415], ["Mg", 0.6305, 0.4401, 0.5585], ["Al", 0.2242, 0.1084, 0.5302], ["Mg", 0.4792, 0.556, 0.738], ["Al", 0.7432, 0.5865, 0.8645], ["O", 0.3986, 0.3763, 0.9992], ["Al", 0.6544, 0.0398, 0.8038], ["Mg", 0.3963, 0.3976, 0.6189], ["O", 0.7552, 0.227, 0.5093], ["Mg", 0.942, 0.5125, 0.8812], ["O", 0.5979, 0.1539, 0.4718], ["Al", 0.7451, 0.5991, 0.6075], ["O", 0.7299, 0.7349, 0.6012], ["O", 0.5727, 0.874, 0.9615], ["O", 0.2053, 0.0577, 0.9167], ["O", 0.9284, 0.7568, 0.5928], ["Mg", 0.2064, 0.3774, 0.6914], ["Mg", 0.9248, 0.4278, 0.5712], ["O", 0.8929, 0.4587, 0.7814], ["Mg", 0.2256, 0.0205, 0.61], ["Mg", 0.1634, 0.5637, 0.6412], ["Mg", 0.9757, 0.3986, 0.6704], ["O", 0.7339, 0.1369, 0.7808], ["O", 0.1624, 0.949, 0.7691], ["Mg", 0.7091, 0.0699, 0.6288], ["O", 0.4154, 0.828, 0.5588], ["O", 0.5348, 0.1669, 0.897], ["Al", 0.343, 0.8911, 0.5221], ["O", 0.7336, 0.6312, 0.8173], ["O", 0.6357, 0.3611, 0.8874], ["O", 0.5627, 0.3771, 0.605], ["O", 0.3468, 0.9972, 0.7286], ["O", 0.5799, 0.1473, 0.6335], ["O", 0.0744, 0.298, 0.9497], ["Mg", 0.1059, 0.2923, 0.7736], ["O", 0.2459, 0.4441, 0.8787], ["O", 0.0941, 0.9588, 0.5976], ["O", 0.6955, 0.5148, 0.6415], ["Al", 0.2715, 0.8973, 0.7463], ["O", 0.5895, 0.7676, 0.8424], ["Al", 0.1009, 0.5367, 0.7263], ["O", 0.3715, 0.649, 0.8706], ["Mg", 0.0487, 0.1706, 0.6989], ["O", 0.2683, 0.5516, 0.8141], ["O", 0.762, 0.3599, 0.5719], ["O", 0.808, 0.8782, 0.979], ["O", 0.4585, 0.5698, 0.5137], ["O", 0.0049, 0.8484, 0.7256], ["Al", 0.1215, 0.892, 0.5565], ["Al", 0.6714, 0.8669, 0.8586], ["O", 0.3637, 0.375, 0.4884], ["Al", 0.9088, 0.3627, 0.8143], ["O", 0.0542, 0.4974, 0.9252], ["Mg", 0.2947, 0.9589, 0.8872], ["O", 0.7254, 0.9311, 0.8197], ["O", 0.5886, 0.3321, 0.8061], ["Mg", 0.8776, 0.3584, 0.7391], ["O", 0.9557, 0.2644, 0.7814], ["Mg", 0.2814, 0.1405, 0.7392], ["Al", 0.4032, 0.8924, 0.6016], ["O", 0.0668, 0.5557, 0.5997], ["O", 0.1833, 0.7784, 0.5685], ["O", 0.4004, 0.1598, 0.7714], ["Al", 0.7755, 0.343, 0.8799], ["O", 0.8544, 0.9273, 0.5776], ["Mg", 0.4488, 0.0833, 0.5435], ["O", 0.7329, 0.3351, 0.7462], ["O", 0.1717, 0.6472, 0.7343], ["Al", 0.2989, 0.7505, 0.8971], ["Al", 0.0426, 0.1814, 0.5339], ["O", 0.429, 0.422, 0.7625], ["Al", 0.9065, 0.8208, 0.5497], ["Al", 0.2842, 0.7121, 0.7255], ["O", 0.2841, 0.6615, 0.6338], ["O", 0.148, 0.1512, 0.5706], ["O", 0.6151, 0.5848, 0.8848], ["Al", 0.6377, 0.8845, 0.7367], ["O", 0.2265, 0.9685, 0.533], ["O", 0.2036, 0.6533, 0.9126], ["O", 0.1463, 0.2535, 0.6604], ["O", 0.7813, 0.0982, 0.681], ["O", 0.5724, 0.3614, 0.514], ["O", 0.8979, 0.3699, 0.9122], ["Mg", 0.1261, 0.4785, 0.8344], ["Mg", 0.6368, 0.2463, 0.5971], ["O", 0.5648, 0.1772, 0.7214], ["Al", 0.4466, 0.1604, 0.9348], ["Mg", 0.2609, 0.7087, 0.8151], ["O", 0.7481, 0.2727, 0.6474], ["Mg", 0.8304, 0.8623, 0.7833], ["Al", 0.274, 0.2083, 0.6617], ["Al", 0.5066, 0.045, 0.8748], ["Mg", 0.2063, 0.6862, 0.5272], ["O", 0.8237, 0.9351, 0.4969], ["O", 0.1145, 0.7586, 0.8061], ["Al", 0.0325, 0.9569, 0.7534], ["Al", 0.1857, 0.5202, 0.92], ["O", 0.5818, 0.9801, 0.7689], ["O", 0.1626, 0.2246, 0.8792], ["Al", 0.983, 0.4008, 0.9495], ["O", 0.1333, 0.3594, 0.5786], ["Mg", 0.6577, 0.1789, 0.9311], ["O", 0.3763, 0.9071, 0.9831], ["O", 0.9845, 0.5969, 0.7361], ["O", 0.9615, 0.1366, 0.6392], ["Al", 0.9705, 0.643, 0.6153], ["O", 0.3484, 0.254, 0.9358], ["Al", 0.3739, 0.3852, 0.9499], ["Mg", 0.6838, 0.0809, 0.7251], ["O", 0.4738, 0.8875, 0.6434], ["Mg", 0.6944, 0.4463, 0.7108], ["O", 0.2852, 0.4664, 0.6567], ["O", 0.3192, 0.7745, 0.4987], ["Al", 0.8589, 0.204, 0.6629], ["O", 0.9855, 0.1428, 0.9031], ["O", 0.4682, 0.5303, 0.6388], ["O", 0.3855, 0.0328, 0.8488], ["O", 0.6974, 0.9215, 0.6305], ["O", 0.3617, 0.3843, 0.5667], ["Mg", 0.2045, 0.2058, 0.939], ["O", 0.4607, 0.4525, 0.9243], ["O", 0.0942, 0.7223, 0.6409], ["O", 0.2606, 0.8293, 0.7025], ["O", 0.2048, 0.3454, 0.8127], ["O", 0.4236, 0.026, 0.9216], ["Mg", 0.0495, 0.2586, 0.6113], ["Mg", 0.469, 0.717, 0.5211], ["Mg", 0.3428, 0.4878, 0.5302], ["O", 0.2614, 0.8256, 0.8555], ["Al", 0.8175, 0.2467, 0.554], ["O", 0.7669, 0.9316, 0.7384], ["O", 0.5696, 0.377, 0.6865], ["Mg", 0.3397, 0.9325, 0.6744], ["Al", 0.2569, 0.3009, 0.8554], ["Mg", 0.4359, 0.1251, 0.6263], ["O", 0.1313, 0.6623, 0.4804], ["O", 0.5411, 0.1851, 0.9692], ["O", 0.9677, 0.8173, 0.8636], ["Al", 0.3435, 0.526, 0.8556], ["O", 0.8487, 0.6418, 0.8886], ["O", 0.0188, 0.8625, 0.5262], ["O", 0.2958, 0.076, 0.6562], ["O", 0.2806, 0.8796, 0.6239], ["Mg", 0.4626, 0.2883, 0.7308], ["O", 0.3345, 0.1807, 0.5346], ["Al", 0.9586, 0.9516, 0.8475], ["Mg", 0.5438, 0.2699, 0.8561], ["O", 0.9484, 0.9646, 0.7962], ["O", 0.6322, 0.7603, 0.7622], ["O", 0.9657, 0.7696, 0.9378], ["Mg", 0.0181, 0.2875, 0.891], ["Mg", 0.7019, 0.9123, 0.9361], ["Al", 0.8095, 0.8451, 0.6167], ["Mg", 0.7978, 0.4044, 0.6289], ["O", 0.8015, 0.4679, 0.8617], ["O", 0.3748, 0.6252, 0.7078], ["O", 0.4267, 0.9834, 0.5035], ["O", 0.9373, 0.3542, 0.6218], ["Mg", 0.5097, 0.7031, 0.8825], ["O", 0.1443, 0.1787, 0.4984], ["O", 0.3254, 0.2609, 0.7039], ["O", 0.0081, 0.384, 0.8474], ["O", 0.5559, 0.1119, 0.8292], ["Al", 0.1047, 0.0954, 0.8867], ["Mg", 0.8642, 0.9751, 0.6984], ["O", 0.9507, 0.2659, 0.552], ["O", 0.9138, 0.6644, 0.6623]]}, "structure_after_r2scan": {"lattice_angstrom": [[13.113, 0.0, 0.0], [0.0, 13.113, 0.0], [0.0, 0.0, 35.179]], "sites_fractional": [["In", 0.9711, 0.9544, 0.478], ["In", 0.2474, 0.2677, 0.4644], ["In", 0.0174, 0.5387, 0.474], ["In", 0.2379, 0.7228, 0.445], ["In", 0.4995, 0.0216, 0.4532], ["In", 0.7416, 0.2059, 0.4475], ["In", 0.4967, 0.4502, 0.4714], ["In", 0.7342, 0.7956, 0.4766], ["Sb", 0.1105, 0.3881, 0.4226], ["Sb", 0.3582, 0.138, 0.4147], ["Sb", 0.1141, 0.8807, 0.4203], ["Sb", 0.3882, 0.5984, 0.4157], ["Sb", 0.6351, 0.3748, 0.4164], ["Sb", 0.8976, 0.0985, 0.4165], ["Sb", 0.6174, 0.8752, 0.4165], ["Sb", 0.8632, 0.641, 0.4288], ["In", 0.0015, 0.2517, 0.3735], ["In", 0.2434, 0.9979, 0.372], ["In", 0.992, 0.7449, 0.3751], ["In", 0.2441, 0.4932, 0.3719], ["In", 0.5009, 0.2535, 0.3719], ["In", 0.7499, 0.9976, 0.3714], ["In", 0.4935, 0.7422, 0.3717], ["In", 0.7613, 0.5128, 0.3744], ["Sb", 0.125, 0.125, 0.3262], ["Sb", 0.375, 0.375, 0.3262], ["Sb", 0.125, 0.625, 0.3262], ["Sb", 0.375, 0.875, 0.3262], ["Sb", 0.625, 0.125, 0.3262], ["Sb", 0.875, 0.375, 0.3262], ["Sb", 0.625, 0.625, 0.3262], ["Sb", 0.875, 0.875, 0.3262], ["In", 0.0, 0.0, 0.2796], ["In", 0.25, 0.25, 0.2796], ["In", 0.0, 0.5, 0.2796], ["In", 0.25, 0.75, 0.2796], ["In", 0.5, 0.0, 0.2796], ["In", 0.75, 0.25, 0.2796], ["In", 0.5, 0.5, 0.2796], ["In", 0.75, 0.75, 0.2796], ["Sb", 0.125, 0.375, 0.233], ["Sb", 0.375, 0.125, 0.233], ["Sb", 0.125, 0.875, 0.233], ["Sb", 0.375, 0.625, 0.233], ["Sb", 0.625, 0.375, 0.233], ["Sb", 0.875, 0.125, 0.233], ["Sb", 0.625, 0.875, 0.233], ["Sb", 0.875, 0.625, 0.233], ["In", 0.0, 0.25, 0.1864], ["In", 0.25, 0.0, 0.1864], ["In", 0.0, 0.75, 0.1864], ["In", 0.25, 0.5, 0.1864], ["In", 0.5, 0.25, 0.1864], ["In", 0.75, 0.0, 0.1864], ["In", 0.5, 0.75, 0.1864], ["In", 0.75, 0.5, 0.1864], ["Sb", 0.125, 0.125, 0.1398], ["Sb", 0.375, 0.375, 0.1398], ["Sb", 0.125, 0.625, 0.1398], ["Sb", 0.375, 0.875, 0.1398], ["Sb", 0.625, 0.125, 0.1398], ["Sb", 0.875, 0.375, 0.1398], ["Sb", 0.625, 0.625, 0.1398], ["Sb", 0.875, 0.875, 0.1398], ["In", 0.0067, 0.9935, 0.0908], ["In", 0.2589, 0.2411, 0.0944], ["In", 0.9998, 0.5024, 0.0932], ["In", 0.2442, 0.7514, 0.0892], ["In", 0.4874, 0.0144, 0.0961], ["In", 0.7542, 0.2474, 0.0942], ["In", 0.5004, 0.5043, 0.0926], ["In", 0.7454, 0.7532, 0.0944], ["Sb", 0.1288, 0.3682, 0.0514], ["Sb", 0.346, 0.095, 0.0459], ["Sb", 0.1101, 0.8658, 0.0353], ["Sb", 0.3866, 0.6373, 0.0432], ["Sb", 0.6275, 0.368, 0.0477], ["Sb", 0.8922, 0.1333, 0.0451], ["Sb", 0.6387, 0.9085, 0.0553], ["Sb", 0.8722, 0.6319, 0.0468], ["In", 0.0603, 0.2089, 0.0029], ["In", 0.2203, 0.949, 0.9703], ["In", 0.9355, 0.781, 0.9933], ["In", 0.2841, 0.4667, 0.0125], ["In", 0.4837, 0.2335, 0.0167], ["In", 0.7772, 0.002, 0.0009], ["In", 0.4925, 0.8138, 0.012], ["In", 0.7962, 0.4573, 0.0133], ["Al", 0.2019, 0.7427, 0.6166], ["Mg", 0.4338, 0.2823, 0.5328], ["O", 0.4162, 0.7819, 0.9086], ["O", 0.9099, 0.7099, 0.791], ["O", 0.7554, 0.0402, 0.9419], ["O", 0.9305, 0.2468, 0.696], ["O", 0.6357, 0.7675, 0.6902], ["Mg", 0.2761, 0.4117, 0.7757], ["O", 0.7699, 0.19, 0.8956], ["Al", 0.5926, 0.8655, 0.6596], ["Mg", 0.8446, 0.5755, 0.7788], ["Al", 0.409, 0.1127, 0.8168], ["O", 0.8466, 0.4381, 0.6906], ["O", 0.1539, 0.4014, 0.7434], ["O", 0.9625, 0.0594, 0.5229], ["O", 0.592, 0.9288, 0.8837], ["O", 0.0066, 0.4672, 0.5261], ["O", 0.1704, 0.1071, 0.9846], ["O", 0.5452, 0.1729, 0.5493], ["O", 0.893, 0.8758, 0.6499], ["O", 0.6123, 0.7422, 0.5157], ["Al", 0.6988, 0.6888, 0.5477], ["O", 0.3846, 0.0047, 0.5877], ["Mg", 0.038, 0.7038, 0.7535], ["O", 0.865, 0.5302, 0.5992], ["Al", 0.8481, 0.0832, 0.9027], ["Mg", 0.9574, 0.9785, 0.6136], ["O", 0.2154, 0.5315, 0.5388], ["Mg", 0.0997, 0.7411, 0.9184], ["O", 0.7843, 0.6188, 0.728], ["Al", 0.6181, 0.2166, 0.5112], ["Al", 0.701, 0.2527, 0.787], ["Mg", 0.6171, 0.2203, 0.6759], ["Al", 0.8716, 0.7439, 0.8976], ["O", 0.9634, 0.0322, 0.7267], ["Mg", 0.8198, 0.0162, 0.5389], ["O", 0.0826, 0.9729, 0.8516], ["O", 0.5336, 0.5525, 0.7889], ["Al", 0.3565, 0.5586, 0.6575], ["Al", 0.9985, 0.6913, 0.8281], ["Al", 0.8791, 0.568, 0.6991], ["O", 0.8127, 0.7277, 0.5243], ["O", 0.0286, 0.5697, 0.8439], ["O", 0.7517, 0.8029, 0.8936], ["O", 0.3426, 0.2267, 0.6213], ["O", 0.7886, 0.2731, 0.8259], ["Al", 0.51, 0.4214, 0.7997], ["O", 0.5811, 0.9499, 0.6984], ["O", 0.4574, 0.4321, 0.8466], ["O", 0.3748, 0.2237, 0.8439], ["Al", 0.6617, 0.6601, 0.7178], ["O", 0.0864, 0.463, 0.6785], ["Mg", 0.8918, 0.099, 0.7721], ["Al", 0.5494, 0.4415, 0.8885], ["O", 0.9208, 0.3958, 0.9908], ["Al", 0.6127, 0.6592, 0.8017], ["O", 0.3073, 0.7567, 0.7674], ["O", 0.139, 0.1567, 0.7381], ["Mg", 0.2534, 0.2626, 0.5756], ["O", 0.5995, 0.5465, 0.711], ["Mg", 0.4788, 0.0301, 0.7355], ["O", 0.8602, 0.9845, 0.8709], ["O", 0.218, 0.8293, 0.9259], ["O", 0.6777, 0.5611, 0.5602], ["O", 0.2581, 0.4424, 0.9531], ["Al", 0.5721, 0.4406, 0.6444], ["Mg", 0.1576, 0.8693, 0.8202], ["Mg", 0.9888, 0.7706, 0.6702], ["Al", 0.1144, 0.4654, 0.5578], ["O", 0.7643, 0.1184, 0.5781], ["Al", 0.452, 0.8809, 0.9394], ["Mg", 0.6294, 0.4217, 0.5583], ["Al", 0.2209, 0.0908, 0.5288], ["Mg", 0.4726, 0.5306, 0.7355], ["Al", 0.7388, 0.5625, 0.8627], ["O", 0.3947, 0.357, 0.9971], ["Al", 0.649, 0.0145, 0.8018], ["Mg", 0.3955, 0.3757, 0.618], ["O", 0.7533, 0.2099, 0.5093], ["Mg", 0.9363, 0.4872, 0.8785], ["O", 0.5971, 0.1434, 0.4699], ["Al", 0.7434, 0.5805, 0.6045], ["O", 0.7272, 0.7162, 0.5983], ["O", 0.5691, 0.8509, 0.96], ["O", 0.1998, 0.0336, 0.9149], ["O", 0.9268, 0.7364, 0.5907], ["Mg", 0.2037, 0.3564, 0.6894], ["Mg", 0.9258, 0.411, 0.5708], ["O", 0.8878, 0.4328, 0.7786], ["Mg", 0.221, 0.0014, 0.6083], ["Mg", 0.1595, 0.5402, 0.6386], ["Mg", 0.9747, 0.3732, 0.6689], ["O", 0.7281, 0.112, 0.7787], ["O", 0.1575, 0.9249, 0.7671], ["Mg", 0.7031, 0.049, 0.6277], ["O", 0.4124, 0.8112, 0.5571], ["O", 0.5304, 0.1423, 0.8948], ["Al", 0.3408, 0.8752, 0.5207], ["O", 0.7293, 0.6059, 0.8153], ["O", 0.6309, 0.3353, 0.8849], ["O", 0.5575, 0.3583, 0.6038], ["O", 0.3421, 0.9712, 0.7266], ["O", 0.5756, 0.128, 0.6324], ["O", 0.0696, 0.2771, 0.9482], ["Mg", 0.1013, 0.2649, 0.7712], ["O", 0.242, 0.419, 0.8766], ["O", 0.0896, 0.94, 0.5958], ["O", 0.6918, 0.4973, 0.6381], ["Al", 0.2664, 0.8721, 0.7445], ["O", 0.5855, 0.7422, 0.8405], ["Al", 0.0953, 0.5131, 0.7245], ["O", 0.3682, 0.6235, 0.8695], ["Mg", 0.0431, 0.1457, 0.6964], ["O", 0.2634, 0.527, 0.8124], ["O", 0.7564, 0.3389, 0.572], ["O", 0.8079, 0.8614, 0.9781], ["O", 0.4556, 0.554, 0.5133], ["O", 0.0004, 0.8248, 0.7233], ["Al", 0.1173, 0.8737, 0.5547], ["Al", 0.6662, 0.8424, 0.857], ["O", 0.3645, 0.3594, 0.4878], ["Al", 0.9042, 0.3365, 0.8115], ["O", 0.0504, 0.4736, 0.9218], ["Mg", 0.2892, 0.9344, 0.8853], ["O", 0.7204, 0.9065, 0.818], ["O", 0.5824, 0.3068, 0.8032], ["Mg", 0.872, 0.3336, 0.7366], ["O", 0.9507, 0.2378, 0.7791], ["Mg", 0.2755, 0.1128, 0.7363], ["Al", 0.3976, 0.873, 0.6002], ["O", 0.063, 0.5339, 0.5968], ["O", 0.1775, 0.7592, 0.5667], ["O", 0.3936, 0.1355, 0.7691], ["Al", 0.7705, 0.3187, 0.877], ["O", 0.8496, 0.907, 0.5752], ["Mg", 0.4443, 0.0666, 0.5431], ["O", 0.7276, 0.3095, 0.7435], ["O", 0.1668, 0.622, 0.7338], ["Al", 0.2951, 0.7259, 0.8955], ["Al", 0.0399, 0.1644, 0.5325], ["O", 0.4225, 0.3972, 0.7612], ["Al", 0.9053, 0.8008, 0.5485], ["Al", 0.278, 0.6878, 0.724], ["O", 0.2788, 0.6397, 0.631], ["O", 0.1448, 0.133, 0.5689], ["O", 0.6117, 0.5598, 0.8835], ["Al", 0.6327, 0.8602, 0.7347], ["O", 0.2235, 0.9512, 0.5316], ["O", 0.1986, 0.63, 0.9104], ["O", 0.1413, 0.2342, 0.6579], ["O", 0.7769, 0.0753, 0.6793], ["O", 0.5709, 0.3448, 0.5137], ["O", 0.8931, 0.346, 0.9102], ["Mg", 0.1195, 0.4529, 0.8317], ["Mg", 0.6362, 0.2296, 0.5974], ["O", 0.558, 0.1533, 0.7198], ["Al", 0.4437, 0.1371, 0.9331], ["Mg", 0.2534, 0.6836, 0.8127], ["O", 0.7446, 0.2518, 0.6465], ["Mg", 0.8248, 0.8381, 0.7813], ["Al", 0.2679, 0.1869, 0.66], ["Al", 0.501, 0.0207, 0.8726], ["Mg", 0.2034, 0.6696, 0.5249], ["O", 0.8179, 0.9253, 0.4932], ["O", 0.1081, 0.7349, 0.804], ["Al", 0.0275, 0.933, 0.7513], ["Al", 0.1815, 0.4965, 0.9173], ["O", 0.5766, 0.9546, 0.7671], ["O", 0.1584, 0.2008, 0.8774], ["Al", 0.978, 0.38, 0.9471], ["O", 0.1286, 0.3405, 0.5749], ["Mg", 0.6543, 0.1567, 0.9281], ["O", 0.3738, 0.8888, 0.9813], ["O", 0.9785, 0.5732, 0.7332], ["O", 0.9577, 0.115, 0.6378], ["Al", 0.9682, 0.6231, 0.6134], ["O", 0.3449, 0.2302, 0.9345], ["Al", 0.3696, 0.362, 0.9477], ["Mg", 0.6781, 0.0571, 0.7229], ["O", 0.4678, 0.8669, 0.6419], ["Mg", 0.6886, 0.4246, 0.7102], ["O", 0.2823, 0.4446, 0.6544], ["O", 0.316, 0.7593, 0.4972], ["Al", 0.8541, 0.1809, 0.6614], ["O", 0.9821, 0.119, 0.9018], ["O", 0.465, 0.5129, 0.6367], ["O", 0.3796, 0.0083, 0.8469], ["O", 0.6915, 0.9008, 0.6285], ["O", 0.3567, 0.3667, 0.5661], ["Mg", 0.2, 0.1823, 0.9369], ["O", 0.4587, 0.4272, 0.9226], ["O", 0.0887, 0.6994, 0.6386], ["O", 0.2535, 0.8043, 0.7007], ["O", 0.1996, 0.32, 0.8105], ["O", 0.4191, 0.0031, 0.9198], ["Mg", 0.0453, 0.2381, 0.6092], ["Mg", 0.4673, 0.7008, 0.5205], ["Mg", 0.3407, 0.4705, 0.5295], ["O", 0.2558, 0.8002, 0.854], ["Al", 0.8154, 0.2281, 0.5544], ["O", 0.7622, 0.9066, 0.7364], ["O", 0.5678, 0.3581, 0.6841], ["Mg", 0.3321, 0.9084, 0.6729], ["Al", 0.2521, 0.2766, 0.8532], ["Mg", 0.4321, 0.1032, 0.6263], ["O", 0.1272, 0.6512, 0.4778], ["O", 0.5389, 0.1647, 0.967], ["O", 0.9624, 0.7927, 0.8613], ["Al", 0.3394, 0.5015, 0.8535], ["O", 0.8445, 0.6181, 0.8868], ["O", 0.0146, 0.8459, 0.524], ["O", 0.2878, 0.0541, 0.6557], ["O", 0.2748, 0.8584, 0.622], ["Mg", 0.4526, 0.2582, 0.7328], ["O", 0.3309, 0.1641, 0.5325], ["Al", 0.9541, 0.9275, 0.8455], ["Mg", 0.5378, 0.2452, 0.8536], ["O", 0.944, 0.9395, 0.7942], ["O", 0.6284, 0.7355, 0.76], ["O", 0.9614, 0.7493, 0.936], ["Mg", 0.0132, 0.2642, 0.8893], ["Mg", 0.6996, 0.8892, 0.9351], ["Al", 0.8035, 0.8262, 0.6145], ["Mg", 0.7961, 0.3859, 0.6293], ["O", 0.7961, 0.444, 0.8599], ["O", 0.3683, 0.6017, 0.7058], ["O", 0.4244, 0.9682, 0.5023], ["O", 0.9343, 0.3338, 0.6203], ["Mg", 0.5061, 0.6786, 0.8808], ["O", 0.1417, 0.1622, 0.4969], ["O", 0.3194, 0.238, 0.7024], ["O", 0.0026, 0.358, 0.8448], ["O", 0.5497, 0.0874, 0.8269], ["Al", 0.1003, 0.0719, 0.8847], ["Mg", 0.8585, 0.9512, 0.6966], ["O", 0.948, 0.2474, 0.5509], ["O", 0.9081, 0.6429, 0.6601]]}, "definitions": "The barrier for holes is the channel's valence edge less the insulator's, and that for electrons is the insulator's conduction edge less the channel's. By our own rule, the glass's valence edge passes over one filled level for every 20 anions, which in oxides usually puts it 0.2 to 0.7 eV under the highest, and with nitrogen can put it further. Its conduction edge passes over up to as many empty levels that are spread over fewer than ten atoms.", "notes_on_the_results": {"caveats": ["The channel has next to no gap in this calculation, and any that the real one has would lower the barrier for electrons."]}, "run_times": ["r²SCAN and HSE06 on the channel's crystal in our DFT code (8 atoms): 59 s on 16 vCPUs (AMD EPYC).", "melt, quench and vibrations of the glass with PET-MAD, 6 runs (126 atoms): 1,269 to 2,663 s each on 4 vCPUs (AMD EPYC, Intel Xeon).", "r²SCAN relaxation of the glass in our DFT code, 6 runs (126 atoms): 90 to 244 s each on 16 vCPUs (AMD EPYC, Intel Xeon).", "levels of the glass in our DFT code, once with HSE06 and twice with dielectric-dependent PBE0, 6 runs (126 atoms): 185 to 324 s each on 16 vCPUs (AMD EPYC).", "melt and quench of the insulator on the channel with PET-MAD, 10 runs (325 atoms): 1,461 to 1,950 s each on 16 vCPUs (AMD EPYC, Intel Xeon).", "r²SCAN relaxation of the stack in our DFT code, 10 runs (325 atoms): 533 to 890 s each on 16 vCPUs (AMD EPYC, Intel Xeon)."]}